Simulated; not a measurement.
{"formula": "Cu2V2O7", "space_group": "Fdd2", "property": "vacancy", "of": {"defect": "O vacancy", "site": ["O", "16b", 0.0987, 0.0883, 0.7036], "charge": 0}, "method": {"name": "r²SCAN supercell, relaxed in a fixed cell", "program": "dft", "known_error": "In 25 pure metals the vacancy's energy was 0.3 eV from the measured one on average and up to 1.1 eV off, and O's in twelve oxides 0.8 eV and up to 1.9; no alloy or metallic compound was checked, and of magnetic compounds only two oxides, whose O vacancies were 0.3 and 0.9 eV too high."}, "notes": ["Those differ slightly, which adds to the error of any difference between the runs, and can by itself fail a check.", "It is in an antiferromagnetic supercell of 88 atoms that repeats every 10.7 Å.", "In the compound the chemical potential of O is at most its element's, and wherever it is lower, the vacancy costs less by as much.", "Only the neutral defect was calculated, though in a crystal with a gap a charged one may cost less.", "An element's sites are numbered in the order in which the structure lists them.", "The remaining notes are on the crystal's structure and ground state.", "A real form can lie above another if it is made at high pressure or temperature. DFT can also misrank two forms, as r²SCAN puts rutile above anatase, and hcp Co above bcc.", "r²SCAN can choose the wrong magnetic order, or give one to a crystal that really has none."], "caution": "The crystal's structure or ground state is in some doubt; see the notes after the results.", "structure": {"cell": {"a": 8.594, "b": 20.524, "c": 6.371}, "sites": [["Cu", "16b", 0.1184, 0.0851, 0], ["V", "16b", 0.0958, 0.3002, 0.7309], ["O", "8a", 0, 0, 0.3985], ["O", "16b", 0.0562, 0.248, 0.2713], ["O", "16b", 0.0586, 0.3563, 0.5279], ["O", "16b", 0.0987, 0.0883, 0.7036]], "relaxed_in": "r²SCAN", "starting_structure": "a measured one from the Crystallography Open Database"}, "values": {"formation_energy_with_its_atom_put_in_its_element_eV": 2.09, "element_as": "O₂ molecules", "change_of_net_moment_muB": 2.0}, "ground_state": {"method": "r²SCAN", "program": "dft", "energy_above_hull_meV_per_atom": 8, "magnetic_order": "antiferromagnetic"}, "notes_on_the_results": {"notes": ["Of the sites that DFT relaxed, the cheapest is O4.", "The atom was taken from O3, but on relaxing, a neighbour on O4 moves into its place.", "The crystal's gap in r²SCAN is 1.38 eV, and the vacancy leaves 1.0 electrons in it, about 0.5 eV above the valence band, and 2.0 electrons in levels about 0.2 eV under the conduction band. Its empty levels lie down to about 0.1 eV under the conduction band, and further filled levels lie up to about 0.1 eV above the valence band. In so small a cell, the vacancy's energy can lie 0.5 eV from a lone one's.", "A learned potential (PET-OMat) gave DFT its first guesses. It also pushed the atoms around this vacancy to look for other minima, and the lowest that it reached in that way led DFT to a higher form. Also relaxed: O3 from the undistorted crystal, whose vacancy moves to a neighbouring O4 site, 0.05 eV higher; O2 from its first guess, 0.76 eV higher (its largest move is O's 1.68 Å, its shortest new contact is O–V at 1.87 Å and its highest filled level lies about 1.2 eV above the valence band); a starting structure on O4, 0.84 eV higher (its largest move is O's 1.70 Å, its shortest new contact is O–V at 1.90 Å and its highest filled level lies about 1.2 eV above the valence band); O3 from a pushed guess, 1.02 eV higher; O2 from the undistorted crystal, 1.55 eV higher. A further site was relaxed only with that potential, which puts O1 higher, though it can misrank them.", "The remaining notes are on the crystal's structure and ground state.", "The crystal lies 8 meV per atom above another structure of this formula, a measured one (COD 9009357) in space group C2/c.", "Without a U, the gap in r²SCAN of a compound with moments on an open d shell can be several times too narrow."]}, "run_times": {"this_property": ["The learned potential PET-OMat, relaxations of a supercell with a vacancy (87 atoms, 4 defect positions): 3.6 min on 16 vCPUs (Intel Xeon).", "r²SCAN relaxation in a fixed cell, 6 runs (9 k-points, spin-polarised): from 2.2 min (87 atoms, 5 steps) to 6.3 min (87 atoms, 15 steps) on 16 vCPUs (AMD EPYC), summing to 24 min.", "r²SCAN single point, 17 runs (spin-polarised): from 25 s (22 atoms, 72 k-points) to 4.8 min (87 atoms, 18 k-points) on 16 vCPUs (AMD EPYC), summing to 36 min.", "r²SCAN single point (22 atoms, 36 k-points, spin-polarised): 37 s on 4 vCPUs (AMD EPYC).", "r²SCAN relaxation in a fixed cell, with its SCF unconverged, 3 runs (87 atoms, 9 k-points, spin-polarised): from 26 min (2 steps) to 86 min (22 steps) on 16 vCPUs (AMD EPYC), summing to 3.2 h.", "r²SCAN relaxation in a fixed cell, 3 runs (87 atoms, 9 k-points, spin-polarised): from 3.4 h (20 steps) to 4.8 h (35 steps) on 32 vCPUs (AMD EPYC), summing to 12 h.", "Together these used 453 vCPU-hours.", "Its runs, timed or not, include those on the perfect crystal, but not any shared ones behind its element's energy."]}}